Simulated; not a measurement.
{"series": "Permittivity and gap: perovskite KMO₃, as a (001) film at −3% biaxial strain", "what_changes": "M", "about": "These values are gathered from the members' own records, and the series may have further members that aren't given here. A pair of members is compared in the methods that have both. The methods disagree on it if two put it in opposite orders, each by more than any stated margin, and it's otherwise too close to tell if one is within that margin. Signs are counted likewise. A percentage is null where the mean size is within the margin. Agreement between methods doesn't show that they're right.", "quantities": [{"quantity": "1000 over the static permittivity normal to the film", "methods_and_checks": [{"for": ["Nb"], "about": "DFT in VASP at 0 K, in small ordered cells, from structures that the learned potential PET-MAD proposed. Each functional has its own relaxations. A ferroelectric cell's permittivity is that of one frozen domain. So a dopant or strain that makes it more polar can lower it here, and yet raise it at room temperature, by bringing the Curie point nearer. No such permittivity has a check against measurements. Of the checks against measurements that bear on such cells, r²SCAN+rVV10 passed 2 and missed 3, as the members' records say."}, {"for": ["Ta"], "about": "DFT in VASP at 0 K, in small ordered cells, from structures that the learned potential PET-MAD proposed. Each functional has its own relaxations. A ferroelectric cell's permittivity is that of one frozen domain. So a dopant or strain that makes it more polar can lower it here, and yet raise it at room temperature, by bringing the Curie point nearer. No such permittivity has a check against measurements. Of the checks against measurements that bear on such cells, r²SCAN+rVV10 passed 2 and missed 3, as the members' records say. "}], "members": [{"member": "Nb", "note": "By formal charges, its ions' shifts give a polarisation in µC/cm² of 36.3 in r²SCAN+rVV10, 37 in PBEsol and 34.6 in the LDA. Its own record lists a doubt.", "r²SCAN+rVV10": 85.2, "PBEsol": 83.1, "LDA": 70.4}, {"member": "Ta", "note": "By formal charges, its ions' shifts give a polarisation in µC/cm² of 27.9 in r²SCAN+rVV10, 29.1 in PBEsol and 24.2 in the LDA. Its own record lists a doubt.", "r²SCAN+rVV10": 61.0, "PBEsol": 62.7, "LDA": 40.0}], "agreement": {"margin": 0.7, "all methods": {"on_each_member's_sign": {"agree": 2, "disagree": 0}, "on_each_pair's_order": {"agree": 1, "disagree": 0}}, "PBEsol against r²SCAN+rVV10": {"on_each_member's_sign": {"agree": 2, "disagree": 0}, "on_each_pair's_order": {"agree": 1, "disagree": 0}, "mean_difference": -0.2, "mean_absolute_difference_as_percent_of_the_mean_size": 2.6, "mean_absolute_difference_in_changes_between_members_as_percent_of_their_mean_size": 15.7}, "LDA against r²SCAN+rVV10": {"on_each_member's_sign": {"agree": 2, "disagree": 0}, "on_each_pair's_order": {"agree": 1, "disagree": 0}, "mean_difference": -17.9, "mean_absolute_difference_as_percent_of_the_mean_size": 24.5, "mean_absolute_difference_in_changes_between_members_as_percent_of_their_mean_size": 25.6}}}, {"quantity": "1000 over the mean static permittivity", "methods_and_checks": [{"for": ["Nb"], "about": "DFT in VASP at 0 K, in small ordered cells, from structures that the learned potential PET-MAD proposed. Each functional has its own relaxations. A ferroelectric cell's permittivity is that of one frozen domain. So a dopant or strain that makes it more polar can lower it here, and yet raise it at room temperature, by bringing the Curie point nearer. No such permittivity has a check against measurements. Of the checks against measurements that bear on such cells, r²SCAN+rVV10 passed 2 and missed 3, as the members' records say."}, {"for": ["Ta"], "about": "DFT in VASP at 0 K, in small ordered cells, from structures that the learned potential PET-MAD proposed. Each functional has its own relaxations. A ferroelectric cell's permittivity is that of one frozen domain. So a dopant or strain that makes it more polar can lower it here, and yet raise it at room temperature, by bringing the Curie point nearer. No such permittivity has a check against measurements. Of the checks against measurements that bear on such cells, r²SCAN+rVV10 passed 2 and missed 3, as the members' records say. "}], "members": [{"member": "Nb", "note": "By formal charges, its ions' shifts give a polarisation in µC/cm² of 36.3 in r²SCAN+rVV10, 37 in PBEsol and 34.6 in the LDA. Its own record lists a doubt.", "r²SCAN+rVV10": 14.4, "PBEsol": 14.1, "LDA": 17.5}, {"member": "Ta", "note": "By formal charges, its ions' shifts give a polarisation in µC/cm² of 27.9 in r²SCAN+rVV10, 29.1 in PBEsol and 24.2 in the LDA. Its own record lists a doubt.", "r²SCAN+rVV10": 35.4, "PBEsol": 33.6, "LDA": 29.5}], "agreement": {"margin": 0.4, "all methods": {"on_each_member's_sign": {"agree": 2, "disagree": 0}, "on_each_pair's_order": {"agree": 1, "disagree": 0}}, "PBEsol against r²SCAN+rVV10": {"on_each_member's_sign": {"agree": 2, "disagree": 0}, "on_each_pair's_order": {"agree": 1, "disagree": 0}, "mean_difference": -1.05, "mean_absolute_difference_as_percent_of_the_mean_size": 4.2, "mean_absolute_difference_in_changes_between_members_as_percent_of_their_mean_size": 7.1}, "LDA against r²SCAN+rVV10": {"on_each_member's_sign": {"agree": 2, "disagree": 0}, "on_each_pair's_order": {"agree": 1, "disagree": 0}, "mean_difference": -1.4, "mean_absolute_difference_as_percent_of_the_mean_size": 18.1, "mean_absolute_difference_in_changes_between_members_as_percent_of_their_mean_size": 42.9}}}, {"quantity": "the permittivity between fields of ±1 MV/cm normal to the film", "methods_and_checks": ["DFT in VASP at 0 K, in small ordered cells, from structures that the learned potential PET-MAD proposed. Each functional has its own relaxations. Of the checks against measurements that bear on such cells, r²SCAN+rVV10 passed none and missed 1, as the members' records say."], "members": [{"member": "Nb", "note": "Its own record lists a doubt.", "r²SCAN+rVV10": 11.7, "PBEsol": 12.0, "LDA": 14.2}, {"member": "Ta", "note": "Its own record lists a doubt.", "r²SCAN+rVV10": 16.4, "PBEsol": 15.7, "LDA": 25.1}], "agreement": {"margin": 0.5, "all methods": {"on_each_member's_sign": {"agree": 2, "disagree": 0}, "on_each_pair's_order": {"agree": 1, "disagree": 0}}, "PBEsol against r²SCAN+rVV10": {"on_each_member's_sign": {"agree": 2, "disagree": 0}, "on_each_pair's_order": {"agree": 1, "disagree": 0}, "mean_difference": -0.2, "mean_absolute_difference_as_percent_of_the_mean_size": 3.6, "mean_absolute_difference_in_changes_between_members_as_percent_of_their_mean_size": 21.3}, "LDA against r²SCAN+rVV10": {"on_each_member's_sign": {"agree": 2, "disagree": 0}, "on_each_pair's_order": {"agree": 1, "disagree": 0}, "mean_difference": 5.6, "mean_absolute_difference_as_percent_of_the_mean_size": 39.9, "mean_absolute_difference_in_changes_between_members_as_percent_of_their_mean_size": 131.9}}}, {"quantity": "the gap, in eV", "methods_and_checks": ["DFT in VASP at 0 K, in small ordered cells, from structures that the learned potential PET-MAD proposed. Each functional has its own relaxations, but for the hybrids and any G₀W₀, which are on the r²SCAN+rVV10 structures. Of the checks against measurements that bear on such cells, HSE06 passed 1 and missed none, as the members' records say."], "members": [{"member": "Nb", "note": "Its own record lists a doubt.", "r²SCAN+rVV10": 2.1, "PBEsol": 1.65, "LDA": 1.68, "HSE06": 3.06, "dielectric-dependent hybrid": 3.27}, {"member": "Ta", "note": "Its own record lists a doubt.", "r²SCAN+rVV10": 2.85, "PBEsol": 2.32, "LDA": 2.42, "HSE06": 3.83, "dielectric-dependent hybrid": 4.17}], "agreement": {"margin": 0.02, "all methods": {"on_each_member's_sign": {"agree": 2, "disagree": 0}, "on_each_pair's_order": {"agree": 1, "disagree": 0}}, "PBEsol against r²SCAN+rVV10": {"on_each_member's_sign": {"agree": 2, "disagree": 0}, "on_each_pair's_order": {"agree": 1, "disagree": 0}, "mean_difference": -0.49, "mean_absolute_difference_as_percent_of_the_mean_size": 19.8, "mean_absolute_difference_in_changes_between_members_as_percent_of_their_mean_size": 10.7}, "LDA against r²SCAN+rVV10": {"on_each_member's_sign": {"agree": 2, "disagree": 0}, "on_each_pair's_order": {"agree": 1, "disagree": 0}, "mean_difference": -0.425, "mean_absolute_difference_as_percent_of_the_mean_size": 17.2, "mean_absolute_difference_in_changes_between_members_as_percent_of_their_mean_size": 1.3}, "HSE06 against r²SCAN+rVV10": {"on_each_member's_sign": {"agree": 2, "disagree": 0}, "on_each_pair's_order": {"agree": 1, "disagree": 0}, "mean_difference": 0.97, "mean_absolute_difference_as_percent_of_the_mean_size": 39.2, "mean_absolute_difference_in_changes_between_members_as_percent_of_their_mean_size": 2.7}, "dielectric-dependent hybrid against r²SCAN+rVV10": {"on_each_member's_sign": {"agree": 2, "disagree": 0}, "on_each_pair's_order": {"agree": 1, "disagree": 0}, "mean_difference": 1.24, "mean_absolute_difference_as_percent_of_the_mean_size": 50.3, "mean_absolute_difference_in_changes_between_members_as_percent_of_their_mean_size": 20.0}}}]}